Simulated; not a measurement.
{"formula": "CrGeVO6", "space_group": "P4_2nm", "property": "lattice thermal conductivity", "of": {"temperature_K": 600}, "method": {"name": "the phonons' Boltzmann equation with three-phonon, four-phonon and isotope scattering but none by spins, and wave-like tunnelling between branches, on forces from r²SCAN+U", "program": "The DFT code, phono3py 4.13 and FourPhonon 1.3, with our own scripts for the force constants", "known_error": "In our test of r²SCAN near 300 K on 7 crystals with such strongly damped phonons, it was typically a factor of 1.4 from the measured value, and mostly too low. None of those was a metal or a magnet, or held hydrogen."}, "notes": ["The crystal is taken as perfectly ordered, and any mixing of its elements on one kind of site, as in a solid solution, would usually lower the conductivity, and greatly if their masses differ widely.", "The conductivity is a mean over directions, for the perfect lattice as it is at 0 K, whether or not that survives to this temperature.", "The force constants were fitted to the forces in 38 randomly displaced supercells, with Born charges found by perturbation theory with PBEsol+U, on the crystal as relaxed in that, with a U of 2.8 eV on Cr and 2.4 eV on V.", "The forces are those of the antiferromagnetic state that was calculated, at 0 K. Heat that the spins carry is left out, and so is their scattering of phonons. That scattering would lower the lattice's part, above all where the spins are disordered. In our test at 300 K, MnF₂, MnO and MnTe, and NiO and Fe₂O₃ with a U, came out at 0.7 to 1.4 times their measured conductivities, but Cr₂O₃ at 3.4 times.", "The strongest bonds set the cubic forces' share, which says little of a loosely held atom.", "The carriers' medians are weighted by the heat that each mode carries, and that of the free path needn't be the product of the other two. These medians follow whichever modes still carry the heat, so more scattering can raise them.", "Branches are counted from the lowest at each wavevector.", "The phonons' mesh has 405 wavevectors, and a listed mode's share of the heat is that of all its equivalent wavevectors together. The modes nearest Γ also stand for the longer waves that the mesh misses, so their shares, and those of the lowest frequencies, depend on the mesh.", "Tunnelling between branches is in the conductivity, and is left out of the shares of the heat and of the medians.", "The heat capacity and the diffusivity too are the vibrations' alone.", "Wavevectors q are in the reciprocal axes of the conventional cell.", "The remaining notes are on the crystal's structure and ground state.", "In our tests on oxides, the gap in r²SCAN with a U missed measured ones by 0.5 eV on average, and was about as often too wide as too narrow.", "r²SCAN+U can choose the wrong magnetic order, or give one to a crystal that really has none."], "caution": "Some of these results are doubtful; see the notes after them.", "values": {"conductivity_W_per_m_K": 5.2, "conductivity_by_axis_W_per_m_K": {"a": 5.1, "b": 5.1, "c": 5.3}, "isotopically_pure_conductivity_W_per_m_K": 5.2, "conductivity_in_100_nm_grains_W_per_m_K": 4.4, "conductivity_by_axis_within_one_100_nm_grain_W_per_m_K": {"a": 4.4, "b": 4.4, "c": 4.5}, "frequency_below_which_heat_is_carried_in_100_nm_grains_cm-1": {"50%": 135, "90%": 346}, "percent_of_heat_by_the_lowest_three_branches_in_100_nm_grains": 48, "lattice_thermal_diffusivity_mm2_per_s": 1.3, "isochoric_heat_capacity_MJ_per_m3_K": 3.89, "heat_carriers": {"median_free_path_nm": 7.8, "median_speed_km_per_s": 4.2, "median_lifetime_ps": 1.8, "percent_of_heat_capacity_that_carries_half_the_heat": 0.82}, "frequency_below_which_heat_is_carried_cm-1": {"50%": 113, "90%": 328}, "percent_of_heat_by_frequency_cm-1": {"0 to 50": 10, "50 to 100": 35, "100 to 150": 19, "150 to 200": 11, "200 to 250": 7, "250 to 300": 6, "300 to 350": 4, "350 to 400": 3, "over 400": 4}, "percent_of_heat_by_branch": {"1": 24, "2": 16, "3": 16, "4": 6, "5": 10, "6": 2, "7 to 54": 27}, "modes_that_carry_the_most_heat": [{"branch": 3, "at": "q = (0, 0, 1/5)", "equivalent_wavevectors": 2, "frequency_cm-1": 76, "speed_km_per_s": 9.8, "lifetime_ps": 12, "percent_of_heat": 6.0}, {"branch": 1, "at": "q = (1/9, 0, 1/5)", "equivalent_wavevectors": 8, "frequency_cm-1": 53, "speed_km_per_s": 4.5, "lifetime_ps": 12, "percent_of_heat": 4.6}, {"branch": 1, "at": "q = (1/9, 0, 0)", "equivalent_wavevectors": 4, "frequency_cm-1": 40, "speed_km_per_s": 4.8, "lifetime_ps": 17, "percent_of_heat": 4.4}, {"branch": 3, "at": "q = (1/9, 0, 0)", "equivalent_wavevectors": 4, "frequency_cm-1": 62, "speed_km_per_s": 7.3, "lifetime_ps": 7.0, "percent_of_heat": 4.2}, {"branch": 2, "at": "q = (1/9, 1/9, 0)", "equivalent_wavevectors": 4, "frequency_cm-1": 56, "speed_km_per_s": 4.7, "lifetime_ps": 13, "percent_of_heat": 2.7}, {"branch": 2, "at": "q = (1/9, 0, 0)", "equivalent_wavevectors": 4, "frequency_cm-1": 55, "speed_km_per_s": 6.5, "lifetime_ps": 5.5, "percent_of_heat": 2.7}, {"branch": 1, "at": "q = (1/9, 1/9, 0)", "equivalent_wavevectors": 4, "frequency_cm-1": 36, "speed_km_per_s": 3.1, "lifetime_ps": 25, "percent_of_heat": 2.4}, {"branch": 2, "at": "q = (1/9, 1/9, 1/5)", "equivalent_wavevectors": 8, "frequency_cm-1": 77, "speed_km_per_s": 5.3, "lifetime_ps": 5.1, "percent_of_heat": 2.4}], "heat_capacity_weighted_anharmonic_linewidth_percent_of_frequency": 4.6, "cubic_forces_at_classical_thermal_displacements_percent_of_harmonic": 19, "four_phonon_percent_of_heat_carrying_phonons_scattering": 11, "tunnelling_percent_of_conductivity": 23}, "structure": {"cell": {"a": 4.488, "c": 8.626}, "sites": [["Cr", "2a", 0, 0, 0], ["Ge", "2a", 0, 0, 0.3323], ["V", "2a", 0, 0, 0.672], ["O", "4c", 0.1883, 0.1883, 0.4992], ["O", "4c", 0.1975, 0.1975, 0.1714], ["O", "4c", 0.1994, 0.1994, 0.8222]], "relaxed_in": "r²SCAN+U (U = 1 eV on Cr and 1 eV on V)", "starting_structure": "a calculated one from the Alexandria database"}, "ground_state": {"method": "r²SCAN+U", "program": "dft", "energy_above_hull_meV_per_atom": 58, "magnetic_order": "antiferromagnetic"}, "notes_on_the_results": {"notes": ["The conductivity would be 10% higher without four-phonon scattering, and 1% higher in the relaxation-time approximation.", "Our own correction for the longest sound waves, which phono3py's mesh samples poorly, gives 11% of the conductivity.", "The grains' walls are taken to scatter every phonon. The conductivity in grains includes 1.2 W/(m K) of tunnelling, which was calculated again with the walls' scattering added to the modes' widths. The values by axis within one grain include tunnelling.", "Tunnelling isn't calculated again for the mean values without four-phonon scattering and with one isotope of each element, but is held at 1.2 W/(m K).", "By the fitted force constants, the lowest optical mode at Γ is 91 cm⁻¹, moving the atoms mostly perpendicular to c, with 52% of its kinetic energy on Ge and 41% on V; and the lowest mode of the waves that double the cell, at Z, is 64 cm⁻¹, moving the atoms mostly perpendicular to c, with 40% of its kinetic energy on Ge, 29% on V and 22% on O. A mode can be low because its atoms are heavy, so these shares needn't show which atom is held most loosely.", "At 600 K its phonons are strongly damped. Heat then also shifts their frequencies, which is left out, and can change the value by a third or more.", "A separate calculation of its harmonic spectrum, by frozen waves, found no imaginary mode at its own wavevectors."]}, "run_times": {"this_property": ["Drawing of randomly displaced supercells: 4 s on 4 vCPUs (AMD EPYC).", "r²SCAN+U single point, 44 runs (spin-polarised): from 46 s (144 atoms, 4 k-points) to 4.6 min (180 atoms, 12 k-points) on 16 vCPUs (AMD EPYC), summing to 71 min.", "PBEsol+U single point (36 atoms, 32 k-points, spin-polarised): 15 s on 4 vCPUs (AMD EPYC).", "PBEsol+U single point, 2 runs (36 atoms, spin-polarised): 22 s (6×6×6 k-mesh) and 24 s (147 k-points) on 16 vCPUs (AMD EPYC).", "PBEsol+U relaxation (36 atoms, 75 k-points, spin-polarised, 5 steps): 22 s on 16 vCPUs (AMD EPYC).", "PBEsol+U single point with band energies, 2 runs (36 atoms, 147 k-points, spin-polarised): 21 s (bands at 3 k-points) and 50 s (bands at 58 k-points) on 16 vCPUs (AMD EPYC).", "PBEsol+U DFPT permittivity and Born charges with their ground state (36 atoms, 75 k-points, further k-points of its own for the field's response, spin-polarised): 2.0 min on 16 vCPUs (AMD EPYC).", "phono3py and FourPhonon, phonon Boltzmann transport with three-phonon scattering and randomly sampled four-phonon processes, after a fit of force constants to given forces (18 atoms, 405 three-phonon q-points): 3.1 min on 16 vCPUs (AMD EPYC).", "Together these used 21 vCPU-hours."]}}